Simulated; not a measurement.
{"defect": "N in place of O", "place": "1.1 Å into the amorphous HfO₂ from interface 1, amorphous InGa₃Zn₂O₈ under amorphous HfO₂", "stack": "amorphous HfO₂ on amorphous InGa₃Zn₂O₈", "series": ["N on the O site in a stack of amorphous HfO₂ on amorphous InGa₃Zn₂O₈, by its depth at interface 1, amorphous InGa₃Zn₂O₈ under amorphous HfO₂"], "model": "The clean cell has 260 atoms and is 11.0 × 11.0 Å in the plane. It repeats 14 Å of amorphous InGa₃Zn₂O₈ and 12 Å of amorphous HfO₂, with no vacuum. The periodic stack has 14 Å of amorphous InGa₃Zn₂O₈ and 12 Å of amorphous HfO₂, with two abrupt interfaces and no hydrogen. Both glasses were melted and quenched together, with walls to keep their cations from mixing, on the learned potential NEP89, and then annealed on the learned potential PET-MAD, while a restraint kept the layers from polarising along the normal. This one was chosen from 8 that r²SCAN relaxed, by their energies, gaps, built-in fields and odd coordinations. It was quenched as InGaZnO₄, and Ga then replaced half of the In, evenly in depth and on the sites with fewer neighbours. r²SCAN aged it by keeping whichever of 601 local disturbances lowered it, and relaxed its atoms and its period at a fixed area. The glass rearranged on that replacement, with atoms moving by up to 2.3 Å, so a site may have other neighbours than in the InGaZnO₄ stack. It is one model of many possible local structures.", "method": "Plane-wave PAW DFT in our DFT code, with waves that fade out about a cutoff of 510 eV and end at 561, the one k-point (¼, ¼, ¼) and 0.01 eV of Gaussian smearing. The meta-GGA r²SCAN and the screened hybrid HSE06 each relaxed all the atoms, at a fixed lattice. The learned potential PET-MAD, which knows no charge, relaxed 42 starts near this site and proposed 8 forms. Rough neutral single points, and then the relaxed states' orbitals, suggested which charges could be stable with the Fermi level between about 0.0 and 4.5 eV on HSE06's scale below. No charge past ±4 was tried, nor past ±2 in a cell that differs from the clean one only by an O atom or an added H. This case is an exception, as its search went on to +5. r²SCAN relaxed the likeliest forms, and some that were built by rule, with the charge +5, +4, +3, +2, +1, 0 or −1. In each charge that it held, it also relaxed any new form among the lowest two that another learned potential found from those forms and 32 or more distortions. That search had two rounds, whose starts and forms are counted together, repeats included. The second had more and other distortions, and handed up to twice as many forms to r²SCAN. In the end, in the model of the images, one Gaussian and its dipole were replaced, unless that gave a lower energy, by three Gaussian charges of either sign, at the defect's centre and 4 Å above and below it, which add up to its own and are fitted to the far atoms' potential. The forms were then ranked again. HSE06 relaxed the lowest of them and further starts, with the charge +5, +4, +3, +2, +1, 0 or −1. Each charge's lowest state was then solved again, in every functional, with a free spin and a search for lower electronic states. A charge counts only if it stays at the defect. Its periodic images are removed by this study's own solution of Komsa and Pasquarello's model, with a Gaussian charge and a fitted dipole between layers of calculated permittivity, lined up at the far atoms. As a check, HSE06 relaxed each state again in a cell of twice the area, without that search. A layer's band edges are calculated apart, in the same functional on a k-mesh, and lined up by the potential at its inner atoms. They are the bulk material's, and lack a thin layer's confinement, though a monolayer's are those of the lone sheet. A crystal's have r²SCAN's shift from spin–orbit coupling, which nothing else has, and a glass's lie in the tails of its bands. No energy has vibrations or temperature.", "known_errors": "Against 10 measured levels of dangling bonds at Si and SiC under SiO₂, HSE06 was 0.58 eV off on average (28% of the gap). That failed our check, as it did no better between like cases than predicting no change. On Si its +1/0 levels were on average 0.31 eV too low (28%), and its 0/−1 levels 0.13 eV too high (12%). On SiC those of a C adatom over a second-layer C, which may not be the measured centre, were 2.01 eV too high (62%). Against 46 measured levels of main-group defects in bulk crystals, placed in the middle of such stacks' channels, HSE06 gave a value for 43, and was 0.13 eV off on average (7% of the gap). That missed our marks, but beat predicting no change between like cases. Against 24 measured levels of transition metals placed likewise, HSE06 was 0.18 eV off on average (13% of the gap). That passed our check. Against 9 measured levels in insulators, which are less surely assigned, HSE06 gave a value for 7, and was 0.54 eV off on average (8% of the insulator's calculated gap), mostly too low. That missed our marks, but beat predicting no change between like cases. Against 36 measured valence offsets at insulators, HSE06 was 0.73 eV off on average (36% of their size), mostly too low. That missed our marks, but beat predicting no change between like cases. HSE06's isotropic hyperfine couplings were a median of 22% from 9 measured ones. That missed our marks, but beat predicting no change between like cases. A 4×4 k-mesh moved r²SCAN's formation energies of seven defects by up to 0.03 eV (about 1%) in a stack on Si that is 12 Å wide, and a Si vacancy's by 0.18 eV (about 5%) in one of 11 Å. The search for forms had one round unless the method says two, and it can miss a lower one, above all in a glass. After one round, a harder search put some charge over 0.1 eV lower in r²SCAN in 18 of 70 random defects, by 0.55 eV on average (19% of those formation energies) and up to 1.3. After two, a third round did so in 8 of 50 others, by 0.47 eV on average (23% of those formation energies) and up to 1.0. A state with fewer than two unpaired electrons had our DFT code's light search for lower electronic states, and its standard one lowered none of 180 such states. In 139 defects, VASP's r²SCAN levels on the same structures differed by 0.02 eV on average (0.8% of the first layer's HSE06 gap).", "notes": ["In HSE06 these atoms have left their sites in the clean stack, by up to 2.4 Å: in charge +5 and +4, N261, Zn41 and O221; in charge +3, N261 and O221; in charge +2, O229; in charge +1, N261. The energies and levels of such a charge include that rearrangement.", "In HSE06's charge +5, +4, +3, +2 and +1 the stack has rebonded well beyond the defect, and an atom over 5 Å away has moved by over 1 Å. Its energy and levels include that rearrangement.", "In HSE06's charge +5, +4, +3, +2 and +1 the atoms that have moved or rebonded reach nearly or right across the cell, so that form may need its own periodic images. ", "The defect may have further levels in its own layer's wider gap, since a charge whose orbital lies in the bands of amorphous InGa₃Zn₂O₈ can't be kept on it here.", "In HSE06 the valence band of amorphous HfO₂ reaches into the gap of amorphous InGa₃Zn₂O₈, to 0.55 eV, so a level or a Fermi level under that lies in that band."], "conventions": "Edges, levels and orbitals count from each functional's own valence edge of amorphous InGa₃Zn₂O₈, where that layer comes nearest to the defect. A formation energy has the Fermi level there, and exchanges atoms with N₂ molecules and O₂ molecules. Atoms keep their numbers in the clean stack. The near atoms' places count from the defect's centre, with z across the layers. Each is at its periodic image nearest that, so a bond may cross the cell's edge. An IAO charge is an atom's charge in our DFT code's intrinsic atomic orbitals. A distortion includes any shift of whole layers against each other, which so small a cell can exaggerate.", "the_site_in_the_clean_stack_in_HSE06": {"atoms": [{"atom": "O210", "bonds_angstrom": ["Hf 2.018", "Hf 2.077", "Hf 2.173"], "bond_angles_degrees": [109.5, 112.5, 127.2], "iao_charge": -0.77}]}, "band_edges_eV": {"HSE06": {"amorphous InGa₃Zn₂O₈": {"valence": 0.0, "conduction": 2.86}, "amorphous HfO₂": {"valence": 0.55, "conduction": 6.11}}, "HISS": {"amorphous InGa₃Zn₂O₈": {"valence": 0.0, "conduction": 3.81}, "amorphous HfO₂": {"valence": 0.59, "conduction": 6.95}}, "TASK": {"amorphous InGa₃Zn₂O₈": {"valence": 0.0, "conduction": 2.71}, "amorphous HfO₂": {"valence": 0.42, "conduction": 5.73}}, "r²SCAN": {"amorphous InGa₃Zn₂O₈": {"valence": 0.0, "conduction": 1.71}, "amorphous HfO₂": {"valence": 0.44, "conduction": 4.89}}}, "lowest held charges as the Fermi level rises through the gap of amorphous InGa₃Zn₂O₈": {"HSE06": ["+5", "+4", "−1"], "HISS": ["+5", "+4", "−1"], "TASK": ["+5", "+4", "−1"], "r²SCAN": ["+5", "+4", "−1"]}, "charge_transition_levels": [{"charges": "+5/+4", "eV": {"HSE06": 1.97, "HISS": 2.4, "TASK": 1.31, "r²SCAN": 1.09}, "against amorphous InGa₃Zn₂O₈": {"in the gap": ["HSE06", "HISS", "TASK", "r²SCAN"]}, "in_HSE06": {"both_charges_can_be_the_lowest": true, "mass_weighted_distortion_angstrom_root_u": 4.0, "from the edges of amorphous InGa₃Zn₂O₈, eV": {"over_valence": 1.97, "under_conduction": 0.89}, "from the edges of amorphous HfO₂, eV": {"over_valence": 1.41, "under_conduction": 4.14}, "at the fixed atoms of charge +5": {"vertical_level_eV": 3.42, "relaxation_energy_eV": 1.45}, "at the fixed atoms of charge +4": {"vertical_level_eV": 0.56, "relaxation_energy_eV": 1.41}}}, {"charges": "+4/+3", "eV": {"HSE06": 2.48, "HISS": 3.15, "TASK": 1.44, "r²SCAN": 1.56}, "against amorphous InGa₃Zn₂O₈": {"in the gap": ["HSE06", "HISS", "TASK", "r²SCAN"]}, "in_HSE06": {"both_charges_can_be_the_lowest": false, "mass_weighted_distortion_angstrom_root_u": 25.0, "note": "The two charges differ in their bonds, so the distortion and any relaxation energy include that rebonding, which may have a barrier.", "from the edges of amorphous InGa₃Zn₂O₈, eV": {"over_valence": 2.48, "under_conduction": 0.38}, "from the edges of amorphous HfO₂, eV": {"over_valence": 1.92, "under_conduction": 3.63}, "at the fixed atoms of charge +3": {"vertical_level_eV": 0.34, "relaxation_energy_eV": 2.14}}}, {"charges": "+4/−1", "eV": {"HSE06": 2.39, "HISS": 2.97, "TASK": 1.45, "r²SCAN": 1.43}, "against amorphous InGa₃Zn₂O₈": {"in the gap": ["HSE06", "HISS", "TASK", "r²SCAN"]}, "in_HSE06": {"both_charges_can_be_the_lowest": true, "mass_weighted_distortion_angstrom_root_u": 38.0, "note": "The two charges differ in their bonds, so the distortion and any relaxation energy include that rebonding, which may have a barrier.", "from the edges of amorphous InGa₃Zn₂O₈, eV": {"over_valence": 2.39, "under_conduction": 0.47}, "from the edges of amorphous HfO₂, eV": {"over_valence": 1.84, "under_conduction": 3.72}}}, {"charges": "+3/+2", "eV": {"HSE06": 2.57, "HISS": 3.11, "TASK": 1.78, "r²SCAN": 1.54}, "against amorphous InGa₃Zn₂O₈": {"in the gap": ["HSE06", "HISS", "TASK", "r²SCAN"]}, "in_HSE06": {"both_charges_can_be_the_lowest": false, "mass_weighted_distortion_angstrom_root_u": 25.8, "note": "The two charges differ in their bonds, so the distortion and any relaxation energy include that rebonding, which may have a barrier.", "from the edges of amorphous InGa₃Zn₂O₈, eV": {"over_valence": 2.57, "under_conduction": 0.29}, "from the edges of amorphous HfO₂, eV": {"over_valence": 2.02, "under_conduction": 3.53}}}, {"charges": "+2/+1", "eV": {"HSE06": 2.36, "HISS": 2.98, "TASK": 1.22, "r²SCAN": 1.42}, "against amorphous InGa₃Zn₂O₈": {"in the gap": ["HSE06", "HISS", "TASK", "r²SCAN"]}, "in_HSE06": {"both_charges_can_be_the_lowest": false, "mass_weighted_distortion_angstrom_root_u": 20.4, "note": "The two charges differ in their bonds, so the distortion and any relaxation energy include that rebonding, which may have a barrier.", "from the edges of amorphous InGa₃Zn₂O₈, eV": {"over_valence": 2.36, "under_conduction": 0.5}, "from the edges of amorphous HfO₂, eV": {"over_valence": 1.81, "under_conduction": 3.75}, "at the fixed atoms of charge +2": {"vertical_level_eV": 4.09, "relaxation_energy_eV": 1.73}, "at the fixed atoms of charge +1": {"vertical_level_eV": 0.59, "relaxation_energy_eV": 1.76}}}, {"charges": "+1/0", "eV": {"HSE06": 2.42, "HISS": 2.83, "TASK": 1.61, "r²SCAN": 1.35}, "against amorphous InGa₃Zn₂O₈": {"in the gap": ["HSE06", "HISS", "TASK", "r²SCAN"]}, "in_HSE06": {"both_charges_can_be_the_lowest": false, "mass_weighted_distortion_angstrom_root_u": 19.5, "note": "The two charges differ in their bonds, so the distortion and any relaxation energy include that rebonding, which may have a barrier.", "from the edges of amorphous InGa₃Zn₂O₈, eV": {"over_valence": 2.42, "under_conduction": 0.44}, "from the edges of amorphous HfO₂, eV": {"over_valence": 1.87, "under_conduction": 3.69}}}, {"charges": "0/−1", "eV": {"HSE06": 2.12, "HISS": 2.79, "TASK": 1.19, "r²SCAN": 1.28}, "against amorphous InGa₃Zn₂O₈": {"in the gap": ["HSE06", "HISS", "TASK", "r²SCAN"]}, "in_HSE06": {"both_charges_can_be_the_lowest": false, "mass_weighted_distortion_angstrom_root_u": 4.2, "from the edges of amorphous InGa₃Zn₂O₈, eV": {"over_valence": 2.12, "under_conduction": 0.75}, "from the edges of amorphous HfO₂, eV": {"over_valence": 1.56, "under_conduction": 3.99}, "at the fixed atoms of charge 0": {"vertical_level_eV": 3.35, "relaxation_energy_eV": 1.23}, "at the fixed atoms of charge −1": {"vertical_level_eV": 0.94, "relaxation_energy_eV": 1.17}, "eV in a cell of twice the area": 2.15}}], "U = E(q+1) + E(q−1) − 2E(q), in eV, by q": {"+4": {"HSE06": 0.51, "HISS": 0.75, "TASK": 0.13, "r²SCAN": 0.47}, "+3": {"HSE06": 0.1, "HISS": -0.04, "TASK": 0.34, "r²SCAN": -0.02}, "+2": {"HSE06": -0.22, "HISS": -0.14, "TASK": -0.57, "r²SCAN": -0.12}, "+1": {"HSE06": 0.06, "HISS": -0.14, "TASK": 0.4, "r²SCAN": -0.07}, "0": {"HSE06": -0.3, "HISS": -0.05, "TASK": -0.42, "r²SCAN": -0.07}}, "charge_states": [{"charge": "+5", "formation_energy_eV": {"HSE06": -6.42, "HISS": -9.0, "r²SCAN": -1.66}, "in_HSE06": {"net_spin_moment_mu_B": 0, "atoms": [{"atom": "N261", "bonds_angstrom": {"O76": 1.201, "O229": 1.259, "Hf161": 2.303}, "bond_angles_degrees": [109.5, 118.8, 131.7], "iao_charge": 0.37}, {"atom": "Ga2", "bonds_angstrom": {"O78": 1.907, "O90": 1.912, "O249": 1.928, "O195": 1.956, "O212": 1.99}, "iao_charge": 1.08, "iao_charge_in_the_clean_stack": 1.06}, {"atom": "O91", "bonds_angstrom": {"Hf147": 1.951, "Hf144": 2.095, "In23": 2.361}, "bond_angles_degrees": [88.2, 97.9, 143.3], "iao_charge": -0.75, "iao_charge_in_the_clean_stack": -0.76}, {"atom": "Ga19", "bonds_angstrom": {"O104": 1.808, "O251": 1.812, "O250": 1.86, "O121": 1.891}, "bond_angles_degrees": [98.1, 99.0, 99.8, 110.6, 112.5, 129.5], "iao_charge": 1.11, "iao_charge_in_the_clean_stack": 1.09}, {"atom": "O76", "bonds_angstrom": {"N261": 1.201, "Zn55": 2.097}, "bond_angles_degrees": [115.7], "iao_charge": -0.32, "iao_charge_in_the_clean_stack": -1.15}, {"atom": "Ga29", "bonds_angstrom": {"O211": 1.826, "O185": 1.851, "O197": 1.87, "O121": 1.916}, "bond_angles_degrees": [93.7, 99.7, 102.2, 105.1, 124.0, 135.4], "iao_charge": 1.12, "iao_charge_in_the_clean_stack": 1.09}, {"atom": "O251", "bonds_angstrom": {"Ga19": 1.812, "Ga21": 1.897, "In26": 2.159}, "bond_angles_degrees": [96.4, 126.8, 131.3], "iao_charge": -0.8, "iao_charge_in_the_clean_stack": -0.78}, {"atom": "Zn41", "bonds_angstrom": {"O191": 1.958, "O85": 1.97, "O84": 2.03, "O117": 2.182}, "bond_angles_degrees": [98.8, 105.7, 106.4, 110.1, 115.5, 118.0], "iao_charge": 1.51, "iao_charge_in_the_clean_stack": 1.52}], "new_bonds_angstrom": {"Ga19–O121": 1.89, "Zn41–O117": 2.18, "Zn51–O95": 2.2, "Zn60–O213": 2.15, "O64–Hf173": 2.29, "O73–Hf164": 2.16, "O76–N261": 1.2, "O137–Hf174": 2.16, "Hf161–O257": 2.19, "Hf161–N261": 2.3, "Hf166–O184": 2.6, "Hf171–O255": 2.41, "Hf173–O201": 2.0, "Hf173–O214": 2.35, "Hf174–O221": 2.06, "Hf178–O242": 2.09, "O229–N261": 1.26}, "broken_bonds_angstrom": {"Ga2–O91": 2.65, "Ga19–O76": 2.91, "Ga29–O251": 2.95, "Zn41–O76": 3.71, "Zn59–O121": 2.73, "Zn60–O109": 2.42, "O64–Hf180": 3.08, "Hf159–O214": 3.09, "Hf161–O229": 2.97, "Hf164–O201": 4.94, "Hf166–O221": 4.56, "Hf167–O201": 3.56, "Hf171–O182": 3.55, "Hf172–O242": 3.42, "Hf176–O221": 4.44}, "largest_move_of_a_host_atom_angstrom": {"within 5 Å": 2.64, "beyond": 2.15}, "localised_orbitals": [{"eV": 2.82, "spin": "both", "filling": 0.0, "share_on_the_near_atoms": 0.96, "largest_shares": {"N261": 0.42, "O76": 0.25, "O229": 0.14}}], "included_correction_for_periodic_images_eV": 1.4, "near_atoms_angstrom": {"O201": [-0.88, -0.05, 0.68], "Hf174": [0.05, 1.66, 0.67], "O257": [0.32, 1.13, -1.62], "Hf161": [1.59, -0.59, -1.09], "O137": [1.91, 0.59, 0.51], "N261": [0.07, -2.3, -0.78], "O229": [0.0, -2.57, 0.45], "Hf173": [-1.79, -1.35, 1.89], "O139": [-0.02, -1.0, 3.07], "O130": [-1.34, 2.96, -0.15], "O76": [-0.63, -2.89, -1.55], "O117": [1.48, 3.26, 0.59], "O114": [2.72, 0.19, -2.49], "O89": [-3.52, 0.0, 1.22], "O63": [-3.15, -1.07, -1.72], "Zn51": [1.38, 1.53, -3.36], "O136": [-2.87, -2.63, 0.73], "Zn55": [-2.69, -2.8, -1.15], "O78": [-2.17, 1.84, -3.02], "O104": [-0.93, -1.41, -3.98], "O191": [0.0, 3.96, -2.39], "Hf147": [-4.59, -0.29, -0.5], "Zn41": [0.86, 4.79, -0.84], "O91": [-4.63, 1.51, -1.27], "O85": [2.17, -4.78, -1.17], "O84": [-0.63, -5.35, 0.25], "Ga19": [-0.7, -3.14, -4.45], "In23": [4.62, 1.17, -2.81], "Ga21": [2.14, -4.25, -2.98], "O195": [-3.48, 4.03, -1.96], "O251": [0.4, -4.39, -3.73], "Ga2": [-3.78, 2.78, -3.43], "O90": [-4.55, 1.11, -3.96], "In26": [0.56, 4.54, -4.32], "Hf144": [-5.36, 3.45, -0.97], "O197": [3.07, -3.66, -4.67], "O121": [0.16, -2.91, -6.12], "O250": [-2.3, -3.87, -5.07], "O212": [5.33, 3.34, -3.12], "O249": [-3.3, 3.4, -5.19], "Ga29": [1.92, -3.65, -6.14], "O185": [2.64, -2.23, -7.09], "O211": [1.69, -5.43, -6.46]}}, "higher_forms_without_the_electronic_search": {"r²SCAN": [{"eV_higher": 0.85, "net_spin_moment_mu_B": 0, "new_bonds_angstrom": {"Zn51–O95": 2.07, "O64–Hf173": 2.18, "O73–Hf164": 2.16, "O137–Hf174": 2.18, "Hf161–O257": 2.43, "Hf161–N261": 2.3, "Hf173–O201": 2.33, "Hf173–O214": 2.09, "Hf174–O221": 2.07, "Hf178–O242": 2.11, "O201–N261": 1.27, "O229–N261": 1.23}, "broken_bonds_angstrom": {"Ga2–O91": 2.58, "Zn49–O98": 2.9, "Hf159–O214": 3.06, "Hf161–O229": 3.14, "Hf164–O201": 5.24, "Hf167–O201": 3.82, "Hf172–O242": 3.21, "Hf176–O221": 4.61}}]}}, {"charge": "+4", "formation_energy_eV": {"HSE06": -4.45, "HISS": -6.6, "r²SCAN": -0.57}, "in_HSE06": {"net_spin_moment_mu_B": 1, "atoms": [{"atom": "N261", "bonds_angstrom": {"O76": 1.265, "O229": 1.372, "Hf161": 2.165}, "bond_angles_degrees": [111.3, 114.9, 133.5], "iao_charge": 0.12}, {"atom": "O76", "bonds_angstrom": {"N261": 1.265, "Zn55": 1.958}, "bond_angles_degrees": [109.8], "iao_charge": -0.5, "iao_charge_in_the_clean_stack": -1.15}, {"atom": "Ga2", "bonds_angstrom": {"O78": 1.909, "O90": 1.911, "O249": 1.932, "O195": 1.949, "O212": 1.986}, "iao_charge": 1.07, "iao_charge_in_the_clean_stack": 1.06}, {"atom": "O91", "bonds_angstrom": {"Hf147": 1.964, "Hf144": 2.096, "In23": 2.346}, "bond_angles_degrees": [88.3, 97.9, 144.3], "iao_charge": -0.76, "iao_charge_in_the_clean_stack": -0.76}, {"atom": "Ga19", "bonds_angstrom": {"O104": 1.803, "O251": 1.807, "O250": 1.868, "O121": 1.909}, "bond_angles_degrees": [96.0, 96.9, 98.7, 110.0, 111.8, 133.3], "iao_charge": 1.12, "iao_charge_in_the_clean_stack": 1.09}, {"atom": "Ga29", "bonds_angstrom": {"O211": 1.828, "O185": 1.859, "O197": 1.863, "O121": 1.914}, "bond_angles_degrees": [93.6, 99.9, 102.4, 105.9, 125.4, 132.9], "iao_charge": 1.11, "iao_charge_in_the_clean_stack": 1.09}, {"atom": "O251", "bonds_angstrom": {"Ga19": 1.807, "Ga21": 1.891, "In26": 2.147}, "bond_angles_degrees": [97.4, 129.1, 130.9], "iao_charge": -0.79, "iao_charge_in_the_clean_stack": -0.78}, {"atom": "Zn41", "bonds_angstrom": {"O191": 1.957, "O85": 1.958, "O84": 2.012, "O117": 2.211}, "bond_angles_degrees": [98.5, 106.8, 106.9, 110.9, 112.6, 118.8], "iao_charge": 1.51, "iao_charge_in_the_clean_stack": 1.52}], "new_bonds_angstrom": {"Ga19–O121": 1.91, "Zn41–O117": 2.21, "Zn51–O95": 2.25, "Zn60–O213": 2.14, "O64–Hf173": 2.27, "O73–Hf164": 2.17, "O76–N261": 1.26, "O137–Hf174": 2.16, "Hf161–O257": 2.27, "Hf161–N261": 2.16, "Hf166–O184": 2.66, "Hf171–O255": 2.4, "Hf173–O201": 1.99, "Hf173–O214": 2.4, "Hf174–O221": 2.08, "Hf178–O242": 2.09, "O229–N261": 1.37}, "broken_bonds_angstrom": {"Ga2–O91": 2.67, "Ga19–O76": 2.84, "Ga29–O251": 2.86, "Zn41–O76": 3.64, "Zn59–O121": 2.74, "Zn60–O109": 2.36, "O64–Hf180": 3.06, "Hf159–O214": 3.07, "Hf161–O229": 2.95, "Hf164–O201": 4.88, "Hf166–O221": 4.54, "Hf167–O201": 3.44, "Hf171–O182": 3.52, "Hf172–O242": 3.44, "Hf176–O221": 4.4}, "largest_move_of_a_host_atom_angstrom": {"within 5 Å": 2.52, "beyond": 2.14}, "hirshfeld_spins": {"N261": 0.49, "O76": 0.28, "O229": 0.08}, "hyperfine_couplings_MHz": [{"atom": "O76", "isotope": "O-17", "isotropic": -35.5, "principal_values": [-138.3, 14.5, 17.4]}, {"atom": "N261", "isotope": "N-14", "isotropic": 33.8, "principal_values": [-0.6, 0.4, 101.6]}, {"atom": "O229", "isotope": "O-17", "isotropic": -5.3, "principal_values": [-30.4, 6.0, 8.6]}, {"atom": "Zn55", "isotope": "Zn-67", "isotropic": 21.9, "principal_values": [18.5, 19.7, 27.4]}], "localised_orbitals": [{"eV": 1.22, "spin": "up", "filling": 1.0, "share_on_the_near_atoms": 0.95, "largest_shares": {"N261": 0.42, "O76": 0.28, "O229": 0.12}}, {"eV": 4.25, "spin": "down", "filling": 0.0, "share_on_the_near_atoms": 0.89, "largest_shares": {"N261": 0.36, "O76": 0.19, "Hf161": 0.14, "O229": 0.06}}], "included_correction_for_periodic_images_eV": 0.88, "near_atoms_angstrom": {"O201": [-0.96, 0.07, 0.75], "Hf174": [0.05, 1.7, 0.66], "Hf161": [1.53, -0.66, -1.04], "O257": [0.31, 1.17, -1.59], "O137": [1.88, 0.57, 0.53], "N261": [0.02, -2.18, -0.77], "O229": [-0.17, -2.47, 0.56], "Hf173": [-1.75, -1.4, 1.83], "O139": [0.01, -0.98, 3.06], "O130": [-1.35, 3.0, -0.15], "O76": [-0.63, -2.92, -1.57], "O114": [2.68, 0.17, -2.46], "O117": [1.49, 3.29, 0.59], "O89": [-3.57, -0.03, 1.22], "O63": [-3.21, -1.11, -1.74], "Zn51": [1.37, 1.5, -3.32], "Zn55": [-2.54, -2.81, -1.17], "O136": [-2.94, -2.61, 0.69], "O78": [-2.18, 1.83, -3.03], "O104": [-0.95, -1.39, -3.99], "Hf147": [-4.61, -0.33, -0.5], "O191": [-0.06, 4.0, -2.4], "Zn41": [0.82, 4.83, -0.86], "O91": [-4.65, 1.48, -1.26], "O84": [-0.63, -5.33, 0.26], "O85": [2.17, -4.79, -1.18], "Ga19": [-0.7, -3.13, -4.4], "In23": [4.59, 1.15, -2.78], "Ga21": [2.13, -4.25, -2.97], "O195": [-3.5, 4.02, -1.96], "O251": [0.43, -4.4, -3.79], "Ga2": [-3.8, 2.77, -3.43], "O90": [-4.57, 1.1, -3.95], "In26": [0.55, 4.53, -4.32], "Hf144": [-5.36, 3.43, -0.96], "O197": [3.08, -3.68, -4.67], "O121": [0.15, -2.91, -6.1], "O250": [-2.29, -3.87, -5.04], "O212": [5.32, 3.32, -3.12], "O249": [-3.31, 3.4, -5.19], "Ga29": [1.91, -3.66, -6.11], "O185": [2.63, -2.24, -7.08], "O211": [1.7, -5.43, -6.48]}}, "higher_forms_without_the_electronic_search": {"r²SCAN": [{"eV_higher": 0.37, "net_spin_moment_mu_B": 1, "new_bonds_angstrom": {"Zn51–O95": 2.11, "O64–Hf173": 2.2, "O73–Hf164": 2.17, "O137–Hf174": 2.23, "Hf161–O257": 2.61, "Hf161–N261": 2.2, "Hf173–O201": 2.25, "Hf173–O214": 2.16, "Hf174–O221": 2.1, "Hf178–O242": 2.12, "O201–N261": 1.35, "O229–N261": 1.32}, "broken_bonds_angstrom": {"Zn49–O98": 2.91, "Hf159–O214": 3.07, "Hf161–O229": 3.05, "Hf164–O201": 5.16, "Hf167–O201": 3.8, "Hf172–O242": 3.22, "Hf176–O221": 4.58}}, {"eV_higher": 0.92, "net_spin_moment_mu_B": 1, "new_bonds_angstrom": {"Zn55–O229": 2.17, "O63–N261": 1.38, "O64–Hf173": 2.19, "O73–Hf164": 2.17, "O137–Hf174": 2.18, "Hf172–O223": 2.71, "Hf173–O201": 2.26, "Hf173–O214": 2.18, "Hf174–O221": 2.15, "Hf178–O242": 2.1, "O201–N261": 1.38}, "broken_bonds_angstrom": {"Ga2–O91": 2.71, "Zn55–O63": 2.52, "Zn55–O182": 2.84, "O137–Hf170": 2.86, "Hf159–O214": 3.0, "Hf164–O201": 5.18, "Hf167–O201": 3.87, "Hf172–O242": 3.51, "Hf176–O221": 4.52}}]}}, {"charge": "+3", "formation_energy_eV": {"HSE06": -1.98, "HISS": -3.45, "r²SCAN": 0.98}, "in_HSE06": {"net_spin_moment_mu_B": 0, "atoms": [{"atom": "N261", "bonds_angstrom": {"O201": 1.424, "O229": 1.451, "Zn55": 2.09, "Hf161": 2.133}, "bond_angles_degrees": [74.4, 105.6, 107.5, 111.8, 113.4, 132.3], "iao_charge": -0.25}, {"atom": "Zn49", "bonds_angstrom": {"O228": 1.95, "O96": 1.975, "O110": 2.011}, "bond_angles_degrees": [118.4, 118.5, 119.5], "iao_charge": 1.49, "iao_charge_in_the_clean_stack": 1.47}, {"atom": "O98", "bonds_angstrom": {"Hf169": 2.094, "Hf148": 2.135, "In38": 2.197}, "bond_angles_degrees": [92.6, 102.5, 145.3], "iao_charge": -0.86, "iao_charge_in_the_clean_stack": -0.99}, {"atom": "Zn55", "bonds_angstrom": {"O76": 1.866, "O63": 1.94, "O136": 1.961, "N261": 2.09}, "bond_angles_degrees": [85.5, 97.6, 99.5, 113.3, 125.6, 126.0], "iao_charge": 1.51, "iao_charge_in_the_clean_stack": 1.51}, {"atom": "O182", "bonds_angstrom": {"Ga15": 1.924, "Hf143": 2.11, "Hf171": 2.111}, "bond_angles_degrees": [104.8, 107.1, 143.7], "iao_charge": -0.79, "iao_charge_in_the_clean_stack": -0.9}, {"atom": "Hf159", "bonds_angstrom": {"O131": 2.04, "O129": 2.097, "O140": 2.144, "O198": 2.159, "O217": 2.173, "O64": 2.19}, "iao_charge": 1.61, "iao_charge_in_the_clean_stack": 1.58}, {"atom": "O214", "bonds_angstrom": {"Hf160": 2.11, "Hf171": 2.12, "Hf173": 2.16}, "bond_angles_degrees": [95.3, 99.5, 165.1], "iao_charge": -0.79, "iao_charge_in_the_clean_stack": -0.76}, {"atom": "Hf164", "bonds_angstrom": {"O248": 2.032, "O88": 2.05, "O117": 2.085, "O198": 2.122, "O73": 2.186, "O221": 2.228}, "iao_charge": 1.6, "iao_charge_in_the_clean_stack": 1.61}], "new_bonds_angstrom": {"Zn55–N261": 2.09, "O64–Hf173": 2.23, "O73–Hf164": 2.19, "O137–Hf174": 2.2, "Hf161–N261": 2.13, "Hf173–O201": 2.18, "Hf173–O214": 2.16, "Hf174–O221": 2.17, "Hf178–O242": 2.1, "O201–N261": 1.42, "O229–N261": 1.45}, "broken_bonds_angstrom": {"Zn49–O98": 2.97, "Zn55–O182": 3.01, "Hf159–O214": 3.08, "Hf164–O201": 5.13, "Hf166–O221": 4.63, "Hf167–O201": 3.8, "Hf172–O242": 3.27, "Hf176–O221": 4.57}, "largest_move_of_a_host_atom_angstrom": {"within 5 Å": 2.93, "beyond": 1.08}, "localised_orbitals": [{"eV": 0.84, "spin": "both", "filling": 1.0, "share_on_the_near_atoms": 0.93, "largest_shares": {"N261": 0.36, "O229": 0.15, "O201": 0.15, "Zn55": 0.07}}], "included_correction_for_periodic_images_eV": 0.38, "near_atoms_angstrom": {"O201": [-0.78, -0.24, 0.4], "N261": [-0.31, -1.29, -0.43], "Hf174": [0.2, 1.72, 0.41], "O137": [1.98, 0.43, 0.43], "Hf161": [1.74, -1.1, -0.98], "O229": [0.4, -2.23, 0.41], "O257": [0.35, 1.62, -1.66], "Hf173": [-1.76, -1.42, 1.95], "O139": [0.02, -0.9, 2.97], "Zn55": [-1.89, -2.38, -1.27], "O221": [-0.01, 2.14, 2.53], "O130": [-1.31, 3.08, -0.15], "O89": [-3.36, 0.08, 1.18], "O117": [1.61, 3.13, 0.62], "O114": [2.69, 0.12, -2.38], "O63": [-3.07, -0.91, -1.75], "O136": [-2.51, -2.61, 0.58], "Zn51": [1.45, 1.48, -3.25], "O64": [-1.0, -3.29, 2.9], "O88": [2.77, 2.41, 2.77], "O76": [-1.33, -3.74, -2.42], "Hf164": [1.37, 3.89, 2.55], "O214": [-3.42, -2.38, 2.94], "Hf143": [-2.55, 4.84, 0.02], "Hf171": [-4.16, -3.54, 1.33], "Hf160": [-3.07, -1.49, 4.82], "O73": [2.12, -5.33, 1.52], "O182": [-3.82, -4.56, -0.49], "O198": [-0.23, 5.25, 2.84], "O129": [-3.06, -5.32, 1.95], "Hf159": [-2.04, -5.01, 3.76], "O248": [2.47, 4.88, 3.94], "O217": [-2.39, -3.5, 5.28], "O131": [-1.89, 4.42, 5.04], "Ga15": [-4.59, -4.97, -2.2], "O140": [-4.07, -5.37, 4.35], "Hf148": [-1.62, 2.51, 10.2], "O228": [-1.51, 2.89, -11.35], "Hf169": [-1.08, 5.49, 10.58], "Zn49": [0.24, 2.39, -12.05], "O96": [0.57, 0.49, -12.49], "O98": [-1.32, 3.84, 11.84], "In38": [-2.23, 4.73, -12.33], "O110": [1.4, 3.78, -12.93]}}, "higher_forms_without_the_electronic_search": {"HSE06": [{"eV_higher": 0.1, "net_spin_moment_mu_B": 0, "new_bonds_angstrom": {"Zn51–O95": 2.23, "Zn55–O229": 2.08, "Zn60–O213": 2.2, "O64–Hf173": 2.24, "O73–Hf164": 2.2, "O137–Hf174": 2.15, "Hf161–N261": 2.2, "Hf166–O184": 2.81, "Hf173–O201": 2.12, "Hf173–O214": 2.21, "Hf173–N261": 2.28, "Hf174–O221": 2.18, "Hf178–O242": 2.08, "O201–N261": 1.46, "O229–N261": 1.41}, "broken_bonds_angstrom": {"Zn49–O98": 2.96, "Zn55–O182": 2.78, "Zn60–O109": 2.3, "O64–Hf180": 2.93, "O137–Hf170": 2.88, "Hf146–O229": 3.79, "Hf159–O214": 3.05, "Hf164–O201": 4.91, "Hf166–O221": 4.6, "Hf167–O201": 3.56, "Hf172–O242": 3.32, "Hf173–O229": 3.23, "Hf176–O221": 4.52}}], "r²SCAN": [{"eV_higher": 0.08, "net_spin_moment_mu_B": 0, "new_bonds_angstrom": {"Zn51–O95": 2.19, "Zn55–O229": 2.08, "Zn60–O213": 2.23, "O64–Hf173": 2.25, "O73–Hf164": 2.19, "O137–Hf174": 2.16, "Hf161–N261": 2.21, "Hf173–O201": 2.12, "Hf173–O214": 2.22, "Hf173–N261": 2.29, "Hf174–O221": 2.17, "Hf178–O242": 2.09, "O201–N261": 1.5, "O229–N261": 1.42}, "broken_bonds_angstrom": {"Zn49–O98": 2.94, "Zn55–O182": 2.73, "O64–Hf180": 2.88, "Hf146–O229": 3.74, "Hf159–O214": 3.05, "Hf164–O201": 4.93, "Hf167–O201": 3.57, "Hf172–O242": 3.31, "Hf173–O229": 3.24, "Hf176–O221": 4.52}}, {"eV_higher": 0.33, "net_spin_moment_mu_B": 0, "new_bonds_angstrom": {"O64–Hf173": 2.15, "O73–Hf164": 2.28, "O76–Hf161": 2.14, "O85–Hf161": 2.2, "O137–Hf174": 2.17, "Hf161–N261": 2.44, "Hf173–O201": 2.28, "Hf173–O214": 2.24, "Hf174–O221": 2.3, "Hf174–N261": 2.2, "Hf178–O242": 2.17, "O201–N261": 1.25}, "broken_bonds_angstrom": {"Ga2–O91": 2.74, "O109–Hf170": 3.02, "O114–Hf161": 3.44, "O137–Hf161": 3.64, "Hf159–O214": 3.12, "Hf164–O201": 5.02, "Hf167–O201": 3.68, "Hf172–O242": 3.33, "Hf176–O221": 4.55}}, {"eV_higher": 0.62, "net_spin_moment_mu_B": 2, "new_bonds_angstrom": {"Zn51–O95": 2.13, "Zn60–O213": 2.27, "O64–Hf173": 2.18, "O137–Hf174": 2.14, "Hf161–O257": 2.62, "Hf161–N261": 2.21, "Hf173–O214": 2.11, "Hf174–O229": 2.49, "Hf178–O242": 2.13, "O229–N261": 1.25}, "broken_bonds_angstrom": {"Ga2–O91": 2.62, "Zn60–O109": 2.31, "O137–Hf170": 2.93, "Hf146–O229": 4.64, "Hf159–O214": 3.01, "Hf161–O229": 2.99, "Hf172–O242": 3.38}}, {"eV_higher": 0.86, "net_spin_moment_mu_B": 0, "new_bonds_angstrom": {"Ga19–O121": 1.98, "Zn41–O117": 2.25, "Zn51–O95": 2.25, "Zn60–O213": 2.15, "O64–Hf173": 2.27, "O73–Hf164": 2.18, "O76–N261": 1.34, "O137–Hf174": 2.14, "Hf161–O257": 2.5, "Hf161–N261": 2.01, "Hf166–O184": 2.72, "Hf171–O255": 2.41, "Hf173–O201": 1.97, "Hf173–O214": 2.43, "Hf174–O221": 2.13, "Hf178–O242": 2.08, "O229–N261": 1.54}, "broken_bonds_angstrom": {"Ga2–O91": 2.67, "Ga19–O76": 2.56, "Ga29–O251": 2.57, "Zn41–O76": 3.42, "Zn59–O121": 2.58, "O64–Hf180": 2.99, "Hf159–O214": 3.04, "Hf164–O201": 4.83, "Hf167–O201": 3.33, "Hf171–O182": 3.35, "Hf172–O242": 3.48, "Hf176–O221": 4.38}}, {"eV_higher": 0.97, "net_spin_moment_mu_B": 0, "new_bonds_angstrom": {"Zn51–O95": 2.11, "Zn60–O213": 2.26, "O64–Hf173": 2.18, "O137–Hf174": 2.17, "Hf161–O257": 2.44, "Hf173–O214": 2.16, "Hf173–N261": 2.26, "Hf174–N261": 2.46, "Hf178–O242": 2.15, "O229–N261": 1.25}, "broken_bonds_angstrom": {"Ga2–O91": 2.59, "Zn60–O109": 2.31, "O137–Hf170": 2.86, "Hf146–O229": 4.03, "Hf159–O214": 3.02, "Hf172–O242": 3.32, "Hf173–O229": 2.95}}, {"eV_higher": 1.04, "net_spin_moment_mu_B": 0, "new_bonds_angstrom": {"Zn51–O95": 2.13, "Zn60–O213": 2.12, "O64–Hf173": 2.2, "O137–Hf174": 2.13, "Hf161–O257": 2.37, "Hf173–O214": 2.16, "Hf173–N261": 2.36, "Hf178–O242": 2.13, "O229–N261": 1.25}, "broken_bonds_angstrom": {"Ga2–O91": 2.58, "Zn60–O109": 2.5, "O137–Hf170": 2.91, "Hf146–O229": 3.48, "Hf159–O214": 3.02, "Hf172–O242": 3.27, "Hf173–O229": 3.02}}, {"eV_higher": 1.23, "net_spin_moment_mu_B": 0, "new_bonds_angstrom": {"Zn51–O95": 2.11, "Zn55–N261": 2.21, "Zn60–O213": 2.23, "O64–Hf173": 2.18, "O137–Hf174": 2.14, "Hf161–O257": 2.46, "Hf161–N261": 2.24, "Hf173–O214": 2.1, "Hf174–O229": 2.58, "Hf178–O242": 2.14, "O229–N261": 1.25}, "broken_bonds_angstrom": {"Ga2–O91": 2.62, "Zn55–O182": 2.77, "O64–Hf180": 2.83, "O137–Hf170": 2.88, "Hf146–O229": 4.42, "Hf159–O214": 3.02, "Hf161–O229": 2.85, "Hf172–O242": 3.33}}]}}, {"charge": "+2", "formation_energy_eV": {"HSE06": 0.6, "HISS": -0.34, "r²SCAN": 2.52}, "in_HSE06": {"net_spin_moment_mu_B": 1, "atoms": [{"atom": "N261", "bonds_angstrom": {"O229": 1.348, "Hf173": 2.326, "Hf174": 2.554}, "bond_angles_degrees": [113.8, 114.2, 130.8], "iao_charge": -0.38}, {"atom": "O229", "bonds_angstrom": {"N261": 1.348, "Hf161": 2.07, "Zn55": 2.164}, "bond_angles_degrees": [83.2, 117.0, 159.7], "iao_charge": -0.45, "iao_charge_in_the_clean_stack": -0.82}, {"atom": "Zn55", "bonds_angstrom": {"O76": 1.858, "O136": 1.905, "O63": 1.952, "O229": 2.164}, "bond_angles_degrees": [88.1, 93.8, 97.2, 99.9, 127.9, 133.0], "iao_charge": 1.51, "iao_charge_in_the_clean_stack": 1.51}, {"atom": "O182", "bonds_angstrom": {"Ga15": 1.902, "Hf143": 2.121, "Hf171": 2.149}, "bond_angles_degrees": [104.5, 109.5, 138.8], "iao_charge": -0.81, "iao_charge_in_the_clean_stack": -0.9}, {"atom": "Zn60", "bonds_angstrom": {"O259": 1.993, "O82": 2.028, "O72": 2.065, "O213": 2.093}, "bond_angles_degrees": [78.8, 88.0, 102.7, 104.5, 107.0, 164.3], "iao_charge": 1.52, "iao_charge_in_the_clean_stack": 1.51}, {"atom": "O109", "bonds_angstrom": {"Hf171": 2.055, "Hf170": 2.091, "Hf147": 2.308}, "bond_angles_degrees": [99.4, 120.9, 125.1], "iao_charge": -0.84, "iao_charge_in_the_clean_stack": -0.94}, {"atom": "O64", "bonds_angstrom": {"Hf146": 2.037, "Hf159": 2.193, "Hf173": 2.221}, "bond_angles_degrees": [99.0, 121.6, 130.9], "iao_charge": -0.8, "iao_charge_in_the_clean_stack": -0.82}, {"atom": "Hf180", "bonds_angstrom": {"O199": 2.067, "O87": 2.096, "O139": 2.101, "O239": 2.119, "O92": 2.153, "O246": 2.207}, "iao_charge": 1.6, "iao_charge_in_the_clean_stack": 1.6}], "new_bonds_angstrom": {"Zn51–O95": 2.19, "Zn55–O229": 2.16, "Zn60–O213": 2.09, "O64–Hf173": 2.22, "O137–Hf174": 2.14, "Hf161–O257": 2.46, "Hf173–O214": 2.2, "Hf173–N261": 2.33, "Hf174–N261": 2.55, "Hf178–O242": 2.14, "O229–N261": 1.35}, "broken_bonds_angstrom": {"Zn55–O182": 2.68, "Zn60–O109": 2.57, "O64–Hf180": 2.91, "O137–Hf170": 2.85, "Hf146–O229": 4.13, "Hf159–O214": 3.02, "Hf172–O242": 3.28, "Hf173–O229": 3.12}, "largest_move_of_a_host_atom_angstrom": {"within 5 Å": 1.89, "beyond": 1.1}, "hirshfeld_spins": {"N261": 0.6, "O229": 0.27}, "hyperfine_couplings_MHz": [{"atom": "O229", "isotope": "O-17", "isotropic": -28.8, "principal_values": [-125.3, 17.3, 21.6]}, {"atom": "N261", "isotope": "N-14", "isotropic": 28.9, "principal_values": [-7.8, -4.7, 99.2]}, {"atom": "O139", "isotope": "O-17", "isotropic": -9.2, "principal_values": [-15.1, -6.3, -6.0]}, {"atom": "Hf173", "isotope": "Hf-177", "isotropic": -11.2, "principal_values": [-12.8, -11.6, -9.2]}], "localised_orbitals": [{"eV": 0.31, "spin": "up", "filling": 1.0, "share_on_the_near_atoms": 0.74, "largest_shares": {"N261": 0.33, "O229": 0.19, "O76": 0.08, "O137": 0.07}}, {"eV": 0.44, "spin": "up", "filling": 1.0, "share_on_the_near_atoms": 0.9, "largest_shares": {"N261": 0.47, "O229": 0.28}}, {"eV": 0.59, "spin": "down", "filling": 1.0, "share_on_the_near_atoms": 0.85, "largest_shares": {"N261": 0.4, "O229": 0.21, "O137": 0.07}}, {"eV": 3.91, "spin": "down", "filling": 0.0, "share_on_the_near_atoms": 0.46, "largest_shares": {"N261": 0.24, "O229": 0.1}}, {"eV": 3.93, "spin": "down", "filling": 0.0, "share_on_the_near_atoms": 0.5, "largest_shares": {"N261": 0.27, "O229": 0.12}}], "included_correction_for_periodic_images_eV": 0.22, "near_atoms_angstrom": {"N261": [-0.42, -0.62, 0.22], "O229": [-0.35, -1.43, -0.86], "Hf174": [0.24, 1.83, 0.5], "Hf161": [1.54, -0.62, -1.04], "O137": [2.02, 0.65, 0.45], "O257": [0.38, 1.46, -1.68], "Hf173": [-1.72, -1.48, 1.95], "O201": [-0.27, 1.77, 2.4], "O139": [0.02, -1.02, 2.97], "O72": [2.72, -1.93, -0.07], "O130": [-1.27, 3.11, -0.21], "O89": [-3.27, 0.06, 1.09], "Zn55": [-2.12, -2.59, -1.33], "O114": [2.68, 0.27, -2.47], "O136": [-2.52, -2.61, 0.53], "O117": [1.53, 3.19, 0.99], "O63": [-3.18, -1.02, -1.8], "Zn51": [1.4, 1.58, -3.39], "O213": [2.26, -2.23, -2.65], "Hf170": [3.92, -1.27, 1.38], "O64": [-1.01, -3.42, 2.75], "Hf147": [-4.52, -0.23, -0.53], "O76": [-1.37, -3.85, -2.48], "Hf146": [0.41, -4.52, 1.78], "Zn60": [4.04, -2.43, -1.58], "O239": [1.61, -3.46, 3.25], "Hf180": [0.77, -2.08, 4.62], "O92": [1.23, -0.03, 5.09], "Hf143": [-2.53, 4.83, -0.03], "O259": [5.07, -0.78, -2.02], "O246": [-1.08, -1.15, 5.38], "Hf171": [-4.2, -3.55, 1.29], "O109": [-5.41, -2.12, 0.45], "O182": [-3.78, -4.55, -0.57], "O87": [2.7, -2.27, 5.42], "Hf159": [-2.09, -5.05, 3.74], "O82": [5.23, -3.44, -2.88], "O199": [0.46, -3.29, 6.26], "Ga15": [-4.66, -4.94, -2.21]}}, "higher_forms_without_the_electronic_search": {"HSE06": [{"eV_higher": 0.11, "net_spin_moment_mu_B": 1, "new_bonds_angstrom": {"O64–Hf173": 2.19, "O137–Hf174": 2.16, "Hf161–O257": 2.83, "Hf161–N261": 2.22, "Hf173–O214": 2.24, "Hf173–N261": 2.28, "Hf178–O242": 2.15, "O229–N261": 1.36}, "broken_bonds_angstrom": {"Hf159–O214": 3.02, "Hf172–O242": 3.23}}], "r²SCAN": [{"eV_higher": 0.04, "net_spin_moment_mu_B": 1, "new_bonds_angstrom": {"O64–Hf173": 2.2, "O137–Hf174": 2.17, "Hf161–O257": 2.8, "Hf161–N261": 2.22, "Hf173–O214": 2.27, "Hf173–N261": 2.27, "Hf178–O242": 2.15, "O229–N261": 1.38}, "broken_bonds_angstrom": {"Hf159–O214": 3.01, "Hf172–O242": 3.23}}, {"eV_higher": 0.09, "net_spin_moment_mu_B": 1, "new_bonds_angstrom": {"Zn51–O95": 2.17, "Zn55–N261": 2.07, "Zn60–O213": 2.27, "O64–Hf173": 2.23, "O137–Hf174": 2.17, "Hf161–O257": 2.73, "Hf161–N261": 2.13, "Hf173–O214": 2.17, "Hf174–O229": 2.32, "Hf178–O242": 2.14, "O229–N261": 1.36}, "broken_bonds_angstrom": {"Ga2–O91": 2.59, "Zn55–O182": 3.03, "O137–Hf170": 2.87, "Hf146–O229": 4.57, "Hf159–O214": 3.01, "Hf161–O229": 2.92, "Hf172–O242": 3.37}}]}}, {"charge": "+1", "formation_energy_eV": {"HSE06": 2.96, "HISS": 2.64, "r²SCAN": 3.94}, "in_HSE06": {"net_spin_moment_mu_B": 0, "atoms": [{"atom": "N261", "bonds_angstrom": {"O229": 1.524, "Hf161": 2.1, "Zn55": 2.101, "Hf173": 2.189}, "bond_angles_degrees": [70.8, 75.3, 92.5, 100.2, 127.3, 131.5], "iao_charge": -0.69}, {"atom": "Zn55", "bonds_angstrom": {"O76": 1.888, "O63": 1.969, "O136": 1.999, "N261": 2.101}, "bond_angles_degrees": [84.9, 98.9, 100.1, 113.7, 119.6, 130.8], "iao_charge": 1.51, "iao_charge_in_the_clean_stack": 1.51}, {"atom": "O182", "bonds_angstrom": {"Ga15": 1.909, "Hf143": 2.09, "Hf171": 2.2}, "bond_angles_degrees": [102.3, 107.4, 141.1], "iao_charge": -0.82, "iao_charge_in_the_clean_stack": -0.9}, {"atom": "O137", "bonds_angstrom": {"Hf161": 2.063, "Hf174": 2.166, "Hf178": 2.168}, "bond_angles_degrees": [100.5, 106.6, 141.2], "iao_charge": -0.79, "iao_charge_in_the_clean_stack": -0.78}, {"atom": "Hf170", "bonds_angstrom": {"O242": 1.961, "O72": 1.992, "O255": 2.02, "O252": 2.051, "O109": 2.108}, "iao_charge": 1.51, "iao_charge_in_the_clean_stack": 1.5}, {"atom": "Hf164", "bonds_angstrom": {"O221": 1.926, "O248": 1.992, "O88": 2.104, "O117": 2.106, "O198": 2.166, "O73": 2.445}, "iao_charge": 1.57, "iao_charge_in_the_clean_stack": 1.61}, {"atom": "O201", "bonds_angstrom": {"Hf174": 1.952, "Hf173": 2.177, "Hf167": 2.247}, "bond_angles_degrees": [90.4, 115.8, 136.3], "iao_charge": -0.77, "iao_charge_in_the_clean_stack": -0.8}, {"atom": "Hf166", "bonds_angstrom": {"O92": 2.01, "O219": 2.02, "O126": 2.042, "O202": 2.064, "O247": 2.159, "O194": 2.585}, "iao_charge": 1.58, "iao_charge_in_the_clean_stack": 1.56}], "new_bonds_angstrom": {"Zn55–N261": 2.1, "O64–Hf173": 2.48, "O73–Hf164": 2.45, "O137–Hf174": 2.17, "Hf161–N261": 2.1, "Hf173–O201": 2.18, "Hf173–N261": 2.19, "Hf178–O242": 2.09, "O229–N261": 1.52}, "broken_bonds_angstrom": {"Zn55–O182": 2.87, "O137–Hf170": 2.92, "Hf164–O201": 3.71, "Hf166–O221": 3.49, "Hf172–O242": 3.42, "Hf176–O221": 3.12}, "largest_move_of_a_host_atom_angstrom": {"within 5 Å": 1.16, "beyond": 1.16}, "localised_orbitals": [{"eV": 0.97, "spin": "both", "filling": 1.0, "share_on_the_near_atoms": 0.92, "largest_shares": {"N261": 0.42, "O229": 0.2, "Zn55": 0.07, "O76": 0.07}}], "included_correction_for_periodic_images_eV": 0.05, "near_atoms_angstrom": {"N261": [-0.39, -1.13, -0.34], "Hf174": [0.16, 1.74, 0.25], "O137": [1.92, 0.49, 0.34], "Hf161": [1.61, -1.07, -0.97], "O201": [-0.78, 0.99, 1.79], "O229": [0.32, -2.15, 0.54], "Hf173": [-1.29, -1.12, 1.66], "O257": [0.2, 1.6, -1.82], "O139": [0.28, -0.92, 2.99], "Zn55": [-1.94, -2.33, -1.12], "O130": [-1.33, 3.18, -0.26], "O89": [-3.31, 0.21, 1.03], "O117": [1.43, 3.08, 0.86], "O114": [2.61, 0.15, -2.38], "O136": [-2.55, -2.47, 0.78], "O63": [-3.13, -0.91, -1.76], "O72": [3.0, -2.18, -0.05], "Zn51": [1.38, 1.48, -3.32], "Hf178": [3.42, 1.97, 0.88], "Hf167": [-0.38, 0.78, 3.99], "Hf170": [3.98, -1.27, 1.42], "O76": [-1.33, -3.66, -2.32], "O88": [2.88, 2.4, 2.79], "O221": [0.29, 2.64, 3.87], "O242": [4.66, 0.33, 0.52], "O252": [3.63, -0.21, 3.14], "Hf164": [1.35, 3.85, 2.82], "O92": [1.25, 0.1, 5.11], "Hf143": [-2.55, 4.9, -0.01], "Hf171": [-4.15, -3.53, 1.39], "O109": [-5.34, -2.08, 0.44], "O182": [-3.75, -4.48, -0.55], "O73": [2.18, -5.25, 1.52], "O255": [4.43, -2.64, 2.84], "O198": [-0.23, 5.32, 2.87], "O202": [3.06, 2.5, 5.39], "O248": [2.56, 4.89, 4.01], "Hf166": [1.97, 1.24, 6.6], "O194": [4.14, 0.12, 5.75], "Ga15": [-4.62, -4.93, -2.19], "O126": [0.88, 2.91, 7.05], "O247": [0.54, 0.15, 7.8], "O219": [2.98, 0.78, 8.28]}}, "higher_forms_without_the_electronic_search": {"HSE06": [{"eV_higher": 0.12, "net_spin_moment_mu_B": 0, "new_bonds_angstrom": {"Zn55–N261": 2.1, "O64–Hf173": 2.2, "O137–Hf174": 2.17, "Hf161–N261": 2.13, "Hf173–O214": 2.32, "Hf173–N261": 2.26, "Hf178–O242": 2.14, "O229–N261": 1.52}, "broken_bonds_angstrom": {"Zn55–O182": 3.22, "Hf159–O214": 2.99, "Hf172–O242": 3.26}}], "r²SCAN": [{"eV_higher": 0.09, "net_spin_moment_mu_B": 0, "new_bonds_angstrom": {"Zn55–N261": 2.1, "O64–Hf173": 2.22, "O137–Hf174": 2.18, "Hf161–N261": 2.14, "Hf173–O214": 2.33, "Hf173–N261": 2.26, "Hf178–O242": 2.15, "O229–N261": 1.55}, "broken_bonds_angstrom": {"Zn55–O182": 3.2, "Hf159–O214": 2.99, "Hf172–O242": 3.23}}, {"eV_higher": 0.34, "net_spin_moment_mu_B": 0, "new_bonds_angstrom": {"Zn51–O95": 2.21, "Zn55–O229": 2.13, "Zn60–O213": 2.11, "O137–Hf174": 2.19, "Hf161–N261": 2.13, "Hf173–O201": 2.27, "Hf173–N261": 2.07, "Hf174–N261": 2.29, "Hf178–O242": 2.12, "O229–N261": 1.48}, "broken_bonds_angstrom": {"Zn55–O182": 2.55, "Zn60–O109": 2.63, "O137–Hf170": 2.89, "Hf146–O229": 4.63, "Hf164–O201": 3.25, "Hf172–O242": 3.34, "Hf173–O229": 3.13}}, {"eV_higher": 0.56, "net_spin_moment_mu_B": 0, "new_bonds_angstrom": {"Zn60–O213": 2.13, "O64–Hf173": 2.33, "O73–Hf164": 2.26, "O137–Hf174": 2.16, "Hf161–N261": 2.11, "Hf173–O201": 2.04, "Hf173–N261": 2.25, "Hf174–O221": 2.5, "Hf178–O242": 2.04, "O201–N261": 1.49}, "broken_bonds_angstrom": {"Zn60–O109": 2.69, "O89–Hf173": 3.22, "O137–Hf170": 2.94, "Hf164–O201": 4.55, "Hf167–O201": 3.24, "Hf172–O242": 3.51, "Hf176–O221": 4.32}}, {"eV_higher": 0.59, "net_spin_moment_mu_B": 0, "new_bonds_angstrom": {"O76–Hf161": 2.37, "O85–Hf161": 2.6, "O137–Hf174": 2.18, "O137–N261": 1.54, "Hf161–N261": 2.21, "Hf173–N261": 2.18, "Hf174–N261": 2.12}, "broken_bonds_angstrom": {"In23–O196": 2.76, "O109–Hf147": 3.3, "O114–Hf161": 3.22, "O137–Hf170": 3.58, "O137–Hf178": 3.28}}, {"eV_higher": 1.48, "net_spin_moment_mu_B": 0, "new_bonds_angstrom": {"Hf161–N261": 2.2, "Hf173–N261": 2.14, "Hf174–N261": 2.09}}]}}, {"charge": "0", "formation_energy_eV": {"HSE06": 5.38, "HISS": 5.47, "r²SCAN": 5.3}, "in_HSE06": {"net_spin_moment_mu_B": 1, "atoms": [{"atom": "N261", "bonds_angstrom": {"Hf174": 2.091, "Hf173": 2.145, "Hf161": 2.23}, "bond_angles_degrees": [108.7, 114.4, 126.9], "iao_charge": -0.68}], "new_bonds_angstrom": {"Hf161–N261": 2.23, "Hf173–N261": 2.15, "Hf174–N261": 2.09}, "largest_move_of_a_host_atom_angstrom": {"within 5 Å": 0.14, "beyond": 0.16}, "hirshfeld_spins": {"N261": 0.74}, "hyperfine_couplings_MHz": [{"atom": "N261", "isotope": "N-14", "isotropic": 20.7, "principal_values": [-16.3, -16.0, 94.4]}, {"atom": "Hf174", "isotope": "Hf-177", "isotropic": -26.9, "principal_values": [-29.7, -29.4, -21.7]}, {"atom": "Hf173", "isotope": "Hf-177", "isotropic": -20.9, "principal_values": [-23.6, -23.0, -16.0]}, {"atom": "O137", "isotope": "O-17", "isotropic": -12.5, "principal_values": [-22.5, -7.6, -7.3]}], "localised_orbitals": [{"eV": 3.14, "spin": "down", "filling": 0.0, "share_on_the_near_atoms": 0.95, "largest_shares": {"N261": 0.65}}], "included_correction_for_periodic_images_eV": 0.0, "near_atoms_angstrom": {"N261": [0.0, 0.0, 0.0], "Hf174": [0.05, 2.06, 0.34], "Hf173": [-1.17, -1.1, 1.42], "Hf161": [1.69, -1.28, -0.68], "O229": [0.41, -2.44, 0.55], "O257": [0.46, 2.08, -1.75], "O137": [2.7, 0.07, 0.61], "O89": [-2.79, 0.31, 0.8], "O139": [0.21, -0.81, 2.88], "O201": [-0.3, 1.97, 2.32], "O114": [2.63, 0.06, -2.24], "O130": [-1.45, 3.21, -0.35], "O117": [1.66, 3.04, 0.88], "O136": [-2.43, -2.52, 0.79], "O63": [-2.94, -1.09, -1.8], "Zn51": [1.5, 1.43, -3.15], "Zn55": [-2.3, -2.82, -1.12]}}, "change of HSE06's formation energy in a cell of twice the area, eV": 0.0, "higher_forms_without_the_electronic_search": {"r²SCAN": [{"eV_higher": 0.32, "net_spin_moment_mu_B": 1, "new_bonds_angstrom": {"O76–Hf161": 2.31, "O85–Hf161": 2.46, "O89–Hf174": 2.71, "Hf161–N261": 2.22, "Hf173–N261": 2.19, "Hf174–N261": 2.16}, "broken_bonds_angstrom": {"In23–O196": 2.81, "O109–Hf147": 3.14, "O114–Hf161": 3.26, "O137–Hf161": 3.44}}]}}, {"charge": "−1", "formation_energy_eV": {"HSE06": 7.49, "HISS": 8.26, "r²SCAN": 6.58}, "in_HSE06": {"net_spin_moment_mu_B": 0, "atoms": [{"atom": "N261", "bonds_angstrom": {"Hf174": 2.011, "Hf173": 2.041, "Hf161": 2.091}, "bond_angles_degrees": [107.0, 111.9, 124.6], "iao_charge": -0.92}], "new_bonds_angstrom": {"Hf161–N261": 2.09, "Hf173–N261": 2.04, "Hf174–N261": 2.01}, "largest_move_of_a_host_atom_angstrom": {"within 5 Å": 0.21, "beyond": 0.13}, "localised_orbitals": [{"eV": 0.56, "spin": "both", "filling": 1.0, "share_on_the_near_atoms": 0.56, "largest_shares": {"N261": 0.27, "O85": 0.09, "O229": 0.05}}, {"eV": 0.6, "spin": "both", "filling": 1.0, "share_on_the_near_atoms": 0.59, "largest_shares": {"N261": 0.29, "O229": 0.06}}, {"eV": 1.23, "spin": "both", "filling": 1.0, "share_on_the_near_atoms": 0.92, "largest_shares": {"N261": 0.61}}], "included_correction_for_periodic_images_eV": 0.06, "near_atoms_angstrom": {"N261": [-0.03, -0.01, -0.11], "Hf174": [0.04, 1.96, 0.29], "Hf173": [-1.08, -1.04, 1.31], "Hf161": [1.62, -1.18, -0.62], "O229": [0.41, -2.47, 0.58], "O137": [2.74, 0.09, 0.62], "O257": [0.56, 2.27, -1.78], "O89": [-2.81, 0.36, 0.79], "O139": [0.2, -0.84, 2.89], "O201": [-0.3, 1.94, 2.31], "O114": [2.62, 0.09, -2.24], "O130": [-1.47, 3.17, -0.36], "O117": [1.65, 2.99, 0.91], "O136": [-2.42, -2.47, 0.77], "O63": [-3.02, -1.12, -1.85], "Zn55": [-2.28, -2.79, -1.12], "Zn51": [1.5, 1.46, -3.14]}}, "change of HSE06's formation energy in a cell of twice the area, eV": 0.04, "higher_forms_without_the_electronic_search": {"r²SCAN": [{"eV_higher": 0.24, "net_spin_moment_mu_B": 0, "new_bonds_angstrom": {"Zn51–O113": 2.03, "Zn60–O137": 2.07, "Zn60–O213": 2.26, "O72–Hf171": 2.0, "O76–Hf161": 2.29, "O85–Hf161": 2.79, "O89–Hf174": 2.6, "O109–Hf172": 2.07, "O136–Hf147": 2.5, "Hf161–N261": 2.05, "Hf173–N261": 2.08, "Hf174–N261": 2.07, "Hf178–O242": 1.9}, "broken_bonds_angstrom": {"Ga2–O91": 2.83, "In23–O196": 2.82, "Zn51–O209": 3.46, "Zn60–O109": 3.77, "O72–Hf161": 4.51, "O109–Hf171": 3.26, "O114–Hf161": 3.42, "O137–Hf178": 4.48, "Hf147–O242": 3.83, "Hf172–O242": 4.26}}, {"eV_higher": 0.33, "net_spin_moment_mu_B": 0, "new_bonds_angstrom": {"O76–Hf161": 2.34, "O85–Hf161": 2.71, "O89–Hf174": 2.68, "O136–Hf147": 2.66, "Hf161–N261": 2.06, "Hf173–N261": 2.08, "Hf174–N261": 2.07}, "broken_bonds_angstrom": {"Ga2–O91": 2.65, "In23–O196": 2.87, "O109–Hf147": 3.12, "O114–Hf161": 3.28, "O137–Hf161": 3.47}}, {"eV_higher": 0.41, "net_spin_moment_mu_B": 0, "new_bonds_angstrom": {"O76–Hf161": 2.21, "O137–Hf174": 2.13, "Hf161–N261": 2.06, "Hf173–N261": 2.05, "Hf174–N261": 2.12, "Hf178–O242": 2.24}, "broken_bonds_angstrom": {"O114–Hf161": 3.22, "O137–Hf161": 3.26, "Hf172–O242": 3.15}}]}}], "to_add_to_HSE06's_formation_energies_eV": {"with O from amorphous HfO₂ that is in equilibrium with the element Hf": -5.2}, "agreement_of_the_functionals": {"formation_energies_of_one_sign": "5 of 7"}, "run_times": ["r²SCAN relaxation in our DFT code, 44 runs (260 atoms): 133 to 2,599 s each on 16 vCPUs (AMD EPYC, AMD EPYC 9755, AMD EPYC 9R45, Intel Xeon, Intel Xeon 6975P-C, Intel Xeon Platinum 8375C).", "search of the defect's forms with the learned potential PET-MAD, 2 runs (260 atoms): 339 to 346 s each on 16 vCPUs (Intel Xeon).", "r²SCAN single point with a search for lower states in our DFT code, 9 runs (260 atoms): 201 to 538 s each on 32 vCPUs (AMD EPYC, AMD EPYC 9755, Intel Xeon).", "r²SCAN rough single points on the proposed forms in our DFT code, 3 runs (260 atoms): 86 to 241 s each on 16 vCPUs (AMD EPYC, Intel Xeon).", "relaxations with a learned potential, and not DFT, 12 runs (260 atoms): 8 to 24 s each on one shared H100.", "r²SCAN relaxation in our DFT code, 2 runs (260 atoms): 21 to 48 s each on one H100.", "r²SCAN single point with a search for lower states in our DFT code, 2 runs (260 atoms): 18 to 28 s each on one H100.", "HSE06 relaxation in our DFT code, 11 runs (260 atoms): 405 to 2,051 s each on 32 vCPUs (AMD EPYC, AMD EPYC 9755, Intel Xeon).", "HSE06 single point with a search for lower states in our DFT code (260 atoms): 1,134 s on 32 vCPUs (AMD EPYC).", "HSE06 single point with a search for lower states in our DFT code, 15 runs (260 atoms): 57 to 336 s each on one H100.", "HISS single point with a search for lower states in our DFT code, 7 runs (260 atoms): 73 to 90 s each on one H100.", "HISS single point with a search for lower states in our DFT code (260 atoms): 1,857 s on 32 vCPUs (Intel Xeon).", "TASK single point with a search for lower states in our DFT code, 7 runs (260 atoms): 18 to 19 s each on one H100.", "TASK single point with a search for lower states in our DFT code (260 atoms): 219 s on 32 vCPUs (AMD EPYC).", "HSE06 relaxation in our DFT code (520 atoms): 54 s on one H200.", "HSE06 relaxation in our DFT code, 7 runs (520 atoms): 61 to 209 s each on one H100."]}